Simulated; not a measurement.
{"formula": "Ni2Pt8Ge", "space_group": "C2/m", "property": "Bader charges", "method": {"name": "r²SCAN, with Bader's analysis of the density", "program": "our DFT code", "known_error": "In our tests on over 100 crystals, our DFT code's and VASP's mean charges of an element differed by 0.01 e in the median, and by about 0.3 e at most, in perchlorates, where our DFT code's match a calculation with all the electrons."}, "notes": ["A Bader charge is not an oxidation state: in a salt it's usually smaller, and in an alloy it also counts how the atoms share the space.", "Our own script averages the atoms' charges, and gives any maximum of the density on a bond between two like atoms of a non-metal or metalloid to those atoms.", "Electrons between the atoms, as in an electride, count as an atom's unless the density has a maximum there.", "The values leave out spin–orbit coupling.", "The remaining notes are on the crystal's structure and ground state.", "r²SCAN can give a metal moments that are too large, or that the real one lacks, and can choose the wrong order."], "structure": {"cell": {"a": 13.884, "b": 3.949, "c": 6.032, "beta": 103.44}, "sites": [["Ni", "4i", 0.2779, 0, 0.3551], ["Pt", "4i", 0.0959, 0, 0.4625], ["Pt", "4i", 0.1772, 0, 0.9283], ["Pt", "4i", 0.3456, 0, 0.78], ["Pt", "4i", 0.4595, 0, 0.2545], ["Ge", "2a", 0, 0, 0]], "relaxed_in": "r²SCAN", "starting_structure": "a calculated one from the Alexandria database"}, "values": {"mean_charges_e": {"Ni": 0.54, "Pt": -0.23, "Ge": 0.8}, "mean_basin_volumes_Å3": {"Ni": 9.9, "Pt": 16.2, "Ge": 11.6}}, "ground_state": {"method": "r²SCAN", "program": "our DFT code", "energy_above_hull_meV_per_atom": 83, "magnetic_order": "ferromagnetic"}, "run_times": {"this_property": ["Our DFT code, r²SCAN single point with Bader charges (11 atoms, 640 k-points, spin-polarised): 2.2 min on 16 vCPUs (Intel Xeon)."]}}